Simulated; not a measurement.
{"series": "XPS lines: the O vacancy in a stack of SiO₂ on Si(001) (model 2), by its depth at interface 1, Si(001) under SiO₂", "what_changes": "its depth. The atom with the hole differs too, as each member says", "about": "These values are gathered from the members' own records, and the series may have further members that aren't given here. A pair of members is compared in the methods that have both. The methods disagree on it if two put it in opposite orders, each by more than any stated margin, and it's otherwise too close to tell if one is within that margin. Signs are counted likewise. A percentage is null where the mean size is within the margin. Agreement between methods doesn't show that they're right.", "quantities": [{"quantity": "the change that the defect makes in an atom's O 1s binding energy, in eV, with the defect in charge 0", "methods_and_checks": ["XPS binding energies by ΔSCF in VASP 6.6.1, with plane waves to 420 eV and PAW potentials, in the screened hybrid HSE06, the meta-GGA r²SCAN and the GGA PBEsol, each self-consistent. A binding energy is the total energy with one core electron taken from one atom, less the ground state's, with the atoms held. The valence electrons relax about the hole. The hole is spherical and has no spin, and the other core electrons are frozen, so there are no multiplets, spin–orbit splittings, satellites or widths. The structures were relaxed beforehand in our DFT code's HSE06. The runs have the one k-point (¼, ¼, ¼). The electron leaves the cell, and the hole's periodic images are removed by this study's own solution of Komsa and Pasquarello's model, with the layers' calculated optical permittivities. That leaves a lone hole at its nearest interface, with the thick layer on each side going on for ever, and with any layer of under 8.5 Å between them as it is. No layer has free carriers. The defect has the lowest form that a search found near its site, from starts that were built by rule or proposed by learned potentials. It's named as it was built, and its bonds show what it became. Only a few of the added and near atoms have a hole. Most near ones were picked for a bond to an added atom or for the largest change of their potential in our DFT code, so they aren't typical. Each charge has the spin that a search for lower electronic states found in our DFT code, and keeps it with the hole. Of the charges that stayed at the defect, those given are up to three that HSE06 has lowest as the Fermi level crosses the gap of Si, with the one at its top, and the neutral one of a bare O vacancy. None under −4 was tried, and those over +4 only for some impurities and added protons. The defect's own images are removed by that model too, with static permittivities, and its cell is lined up with the clean stack at the far atoms. Each binding energy is calculated as a difference from the same line in a gas, and put on an absolute scale by the measured O 1s at 539.9 eV in H₂O (as given in Huang, J. Chem. Theory Comput., 20, 7990, 2024). A shift uses no measured value. The valence edge of Si is its bulk's, at the layer's middle in the clean stack, in each functional's own bands, and a crystal's includes spin–orbit coupling. Its distance from this cell's last filled level is our DFT code's, with r²SCAN's for PBEsol. A measurement from the Fermi level is higher by that level's height over the edge. Against measurements, this study's HSE06 values (r²SCAN's at metals) were off on average by 0.32 eV (28.4%) in 55 shifts of atoms at interfaces or defects (with the right sign in 50 of the 51 of 0.3 eV or more), 0.33 eV (12.1%) in 16 shifts between layers (with the right sign in 16 of the 16 of 0.3 eV or more) and 0.42 eV (42% of a typical shift of 1 eV) in 38 lines counted from another element's or from a metal's Fermi level. Our marks are 25% with nine right signs in ten for each of the first two groups, and 0.5 eV for the third. By those, the first misses. Without GeO₂'s values, whose miss led us to change Ge's PAW file, the first group was 0.29 eV (26.6%) off, and the first misses. 49 more measured values have no calculated one. A measured peak's assignment to a bonding is itself often inferred, and some were measured on another shell, as Ga's and Ge's 3d. Of the shifts in the first two groups, O's 12 were 0.50 eV (32.1%) off. As a test of the frozen core, HSE06's shifts between gas molecules were set against all-electron ΔSCF in PySCF: O 1s was, on average over 15 shifts, 0.02 eV (1%) off. Each value is one atom's, in one small model, and atoms of one bonding differ by a few tenths of an eV in a glass. The core is frozen but for the hole."], "members": [{"member": "a vacancy of O (built at O238), 0.9 Å into the Si from interface 1: O215, 4.3 Å from the defect's centre, with bonds to two Si", "HSE06": 0.03, "r²SCAN": 0.03, "PBEsol": 0.03}, {"member": "a vacancy of O (built at O183), 0.2 Å into the amorphous SiO₂ from interface 1: O189, 2.3 Å from the defect's centre, with bonds to two Si", "HSE06": -0.27, "r²SCAN": -0.27, "PBEsol": -0.26}, {"member": "a vacancy of O (built at O191), 1.4 Å into the amorphous SiO₂ from interface 1: O189, 2.2 Å from the defect's centre, with bonds to two Si", "HSE06": -0.21, "r²SCAN": -0.21, "PBEsol": -0.21}, {"member": "a vacancy of O (built at O202), 2.5 Å into the amorphous SiO₂ from interface 1: O236, 3.6 Å from the defect's centre, with bonds to two Si", "HSE06": -0.1, "r²SCAN": -0.1, "PBEsol": -0.09}, {"member": "a vacancy of O (built at O235), 3.9 Å into the amorphous SiO₂ from interface 1: O198, 2.2 Å from the defect's centre, with bonds to two Si", "HSE06": -0.14, "r²SCAN": -0.14, "PBEsol": -0.14}, {"member": "a vacancy of O (built at O216), 5.2 Å into the amorphous SiO₂ from interface 1: O231, 3.3 Å from the defect's centre, with bonds to two Si", "HSE06": 0.07, "r²SCAN": 0.06, "PBEsol": 0.05}], "agreement": {"margin": 0.1, "all methods": {"on_each_member's_sign": {"agree": 3, "disagree": 0, "too_close_to_tell": 3}, "on_each_pair's_order": {"agree": 11, "disagree": 0, "too_close_to_tell": 4}}, "r²SCAN against HSE06": {"on_each_member's_sign": {"agree": 3, "disagree": 0, "too_close_to_tell": 3}, "on_each_pair's_order": {"agree": 11, "disagree": 0, "too_close_to_tell": 4}, "mean_difference": -0.00167, "mean_absolute_difference_as_percent_of_the_mean_size": 1.2, "mean_absolute_difference_in_changes_between_members_as_percent_of_their_mean_size": 2.0}, "PBEsol against HSE06": {"on_each_member's_sign": {"agree": 3, "disagree": 0, "too_close_to_tell": 3}, "on_each_pair's_order": {"agree": 11, "disagree": 0, "too_close_to_tell": 4}, "mean_difference": 0.0, "mean_absolute_difference_as_percent_of_the_mean_size": 4.9, "mean_absolute_difference_in_changes_between_members_as_percent_of_their_mean_size": 7.3}}}, {"quantity": "the change that the defect makes in an atom's Si 2p binding energy, in eV, with the defect in charge 0", "methods_and_checks": ["XPS binding energies by ΔSCF in VASP 6.6.1, with plane waves to 420 eV and PAW potentials, in the screened hybrid HSE06, the meta-GGA r²SCAN and the GGA PBEsol, each self-consistent. A binding energy is the total energy with one core electron taken from one atom, less the ground state's, with the atoms held. The valence electrons relax about the hole. The hole is spherical and has no spin, and the other core electrons are frozen, so there are no multiplets, spin–orbit splittings, satellites or widths. The structures were relaxed beforehand in our DFT code's HSE06. The runs have the one k-point (¼, ¼, ¼). The electron leaves the cell, and the hole's periodic images are removed by this study's own solution of Komsa and Pasquarello's model, with the layers' calculated optical permittivities. That leaves a lone hole at its nearest interface, with the thick layer on each side going on for ever, and with any layer of under 8.5 Å between them as it is. No layer has free carriers. The defect has the lowest form that a search found near its site, from starts that were built by rule or proposed by learned potentials. It's named as it was built, and its bonds show what it became. Only a few of the added and near atoms have a hole. Most near ones were picked for a bond to an added atom or for the largest change of their potential in our DFT code, so they aren't typical. Each charge has the spin that a search for lower electronic states found in our DFT code, and keeps it with the hole. Of the charges that stayed at the defect, those given are up to three that HSE06 has lowest as the Fermi level crosses the gap of Si, with the one at its top, and the neutral one of a bare O vacancy. None under −4 was tried, and those over +4 only for some impurities and added protons. The defect's own images are removed by that model too, with static permittivities, and its cell is lined up with the clean stack at the far atoms. Each binding energy is calculated as a difference from the same line in a gas, and put on an absolute scale by the measured Si 2p at 107.3 eV in SiH₄ (as given in Ozaki, arXiv:1607.05544, 2016). A shift uses no measured value. The valence edge of Si is its bulk's, at the layer's middle in the clean stack, in each functional's own bands, and a crystal's includes spin–orbit coupling. Its distance from this cell's last filled level is our DFT code's, with r²SCAN's for PBEsol. A measurement from the Fermi level is higher by that level's height over the edge. Against measurements, this study's HSE06 values (r²SCAN's at metals) were off on average by 0.32 eV (28.4%) in 55 shifts of atoms at interfaces or defects (with the right sign in 50 of the 51 of 0.3 eV or more), 0.33 eV (12.1%) in 16 shifts between layers (with the right sign in 16 of the 16 of 0.3 eV or more) and 0.42 eV (42% of a typical shift of 1 eV) in 38 lines counted from another element's or from a metal's Fermi level. Our marks are 25% with nine right signs in ten for each of the first two groups, and 0.5 eV for the third. By those, the first misses. Without GeO₂'s values, whose miss led us to change Ge's PAW file, the first group was 0.29 eV (26.6%) off, and the first misses. 49 more measured values have no calculated one. A measured peak's assignment to a bonding is itself often inferred, and some were measured on another shell, as Ga's and Ge's 3d. Of the shifts in the first two groups, Si's 36 were 0.20 eV (10.8%) off. As a test of the frozen core, HSE06's shifts between gas molecules were set against all-electron ΔSCF in PySCF: Si 2p was, on average over 5 shifts, 0.26 eV (12%) too large. Each value is one atom's, in one small model, and atoms of one bonding differ by a few tenths of an eV in a glass. The core is frozen but for the hole."], "members": [{"member": "a vacancy of O (built at O238), 0.9 Å into the Si from interface 1: Si128, 1.3 Å from the defect's centre, with bonds to four Si", "HSE06": -0.77, "r²SCAN": -0.81, "PBEsol": -0.71}, {"member": "a vacancy of O (built at O238), 0.9 Å into the Si from interface 1: Si5, 1.4 Å from the defect's centre, with bonds to three Si and one O", "HSE06": -0.51, "r²SCAN": -0.55, "PBEsol": -0.48}, {"member": "a vacancy of O (built at O183), 0.2 Å into the amorphous SiO₂ from interface 1: Si161, 1.3 Å from the defect's centre, with bonds to three O and one Si", "HSE06": -0.85, "r²SCAN": -0.91, "PBEsol": -0.84}, {"member": "a vacancy of O (built at O183), 0.2 Å into the amorphous SiO₂ from interface 1: Si166, 1.4 Å from the defect's centre, with bonds to four Si", "HSE06": -0.69, "r²SCAN": -0.73, "PBEsol": -0.63}, {"member": "a vacancy of O (built at O191), 1.4 Å into the amorphous SiO₂ from interface 1: Si131, 1.4 Å from the defect's centre, with bonds to three Si and one O", "HSE06": -0.61, "r²SCAN": -0.66, "PBEsol": -0.56}, {"member": "a vacancy of O (built at O191), 1.4 Å into the amorphous SiO₂ from interface 1: Si154, 1.1 Å from the defect's centre, with bonds to three O and one Si", "HSE06": -0.88, "r²SCAN": -0.93, "PBEsol": -0.84}, {"member": "a vacancy of O (built at O202), 2.5 Å into the amorphous SiO₂ from interface 1: Si1, 1.3 Å from the defect's centre, with bonds to three O and one Si", "HSE06": -0.55, "r²SCAN": -0.61, "PBEsol": -0.52}, {"member": "a vacancy of O (built at O202), 2.5 Å into the amorphous SiO₂ from interface 1: Si170, 1.2 Å from the defect's centre, with bonds to three O and one Si", "HSE06": -0.64, "r²SCAN": -0.69, "PBEsol": -0.6}, {"member": "a vacancy of O (built at O235), 3.9 Å into the amorphous SiO₂ from interface 1: Si154, 1.3 Å from the defect's centre, with bonds to three O and one Si", "HSE06": -0.49, "r²SCAN": -0.55, "PBEsol": -0.45}, {"member": "a vacancy of O (built at O235), 3.9 Å into the amorphous SiO₂ from interface 1: Si163, 1.3 Å from the defect's centre, with bonds to three O and one Si", "HSE06": -0.56, "r²SCAN": -0.61, "PBEsol": -0.53}, {"member": "a vacancy of O (built at O216), 5.2 Å into the amorphous SiO₂ from interface 1: Si148, 1.2 Å from the defect's centre, with bonds to three O and one Si", "HSE06": -0.61, "r²SCAN": -0.66, "PBEsol": -0.57}, {"member": "a vacancy of O (built at O216), 5.2 Å into the amorphous SiO₂ from interface 1: Si2, 1.4 Å from the defect's centre, with bonds to three O and one Si", "HSE06": -0.64, "r²SCAN": -0.7, "PBEsol": -0.61}], "agreement": {"margin": 0.1, "all methods": {"on_each_member's_sign": {"agree": 12, "disagree": 0}, "on_each_pair's_order": {"agree": 35, "disagree": 0, "too_close_to_tell": 31}}, "r²SCAN against HSE06": {"on_each_member's_sign": {"agree": 12, "disagree": 0}, "on_each_pair's_order": {"agree": 37, "disagree": 0, "too_close_to_tell": 29}, "mean_difference": -0.0508, "mean_absolute_difference_as_percent_of_the_mean_size": 7.8, "mean_absolute_difference_in_changes_between_members_as_percent_of_their_mean_size": 6.1}, "PBEsol against HSE06": {"on_each_member's_sign": {"agree": 12, "disagree": 0}, "on_each_pair's_order": {"agree": 35, "disagree": 0, "too_close_to_tell": 31}, "mean_difference": 0.0383, "mean_absolute_difference_as_percent_of_the_mean_size": 5.9, "mean_absolute_difference_in_changes_between_members_as_percent_of_their_mean_size": 10.8}}}]}